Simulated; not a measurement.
{"formula": "Y2RuIr", "space_group": "P4/mmm", "property": "optical response and colour of a metal", "method": {"name": "r²SCAN", "program": "dft", "known_error": "In our tests on 21 metals, its reflectance near 633 nm missed the measured one by 4 percentage points in the median, but by 19 to 28 in copper, TiN and AuAl₂, and in an earlier test by 38 in VN."}, "notes": ["The spectrum is that of independent particles, without local fields or spin–orbit coupling. The free electrons' damping isn't calculated, but taken as 0.1 eV. The transitions between bands are smeared by 0.1 eV, and their lifetimes, which would smooth peaks and dips, are left out.", "A reflectance is a flat surface's at normal incidence, and the colour is that of its mirror reflection in daylight. They and ε are means over polarisations. The film is free-standing and has that mean ε, and the sunlight is AM1.5G. The sphere is far smaller than the wavelength, and a value for a range is a mean over photon energy. The dip is the lowest clear local minimum from 390 to 750 nm, and its place is only rough.", "The lowest plasmon is taken as the first energy at which ε₁ rises through zero with an ε₂ under 2, or under 5 if that zero is sharp. The strongest peak of energy loss can lie far higher. Over 8 eV ε₁ often grazes zero, so the plasmon can be many eV wide, and another zero could have counted. Its energy hasn't been tested against measurement."], "caution": "The crystal's structure or ground state is in some doubt; see the notes after the results.", "values": {"unscreened_plasma_energy_of_free_electrons_eV": 5.79, "least_unscreened_plasma_energy_over_polarisations_eV": 5.73, "polarisation_of_plasmon_and_onset": "none, as they are those of the mean ε", "lowest_plasmon_eV": 11.53, "interband_onset_eV": null, "reflectance_percent": {"450 nm": 36, "550 nm": 42, "633 nm": 51, "650 nm": 54}, "permittivity_at_633_nm": {"ε1": -3.6, "ε2": 9.4}, "dip_in_reflectance": {"wavelength_nm": 400, "reflectance_percent": 35}, "interband_ε2": {"0.5 eV": 103, "0.75 eV": 39, "1 eV": 20, "1.25 eV": 15, "1.5 eV": 13, "2 eV": 8.8, "3 eV": 8.8, "5 eV": 10}, "plasmonic_quality_−ε1/ε2_at_633_nm": 0.38, "colour_CIELAB": {"L*": 72, "a*": 1, "b*": 8, "C*": 8}, "sunlight_absorbed_by_an_opaque_piece_percent": 38, "daylight_through_a_10_nm_film_percent": 40, "width_of_hyperbolic_range_eV": 0.0, "absorption_of_a_small_sphere_in_water_um2_per_um3": {"400 to 700 nm": 22, "700 to 1350 nm": 6.3}, "mean_interband_ε2_from_800_to_2500_nm": 31}, "structure": {"cell": {"a": 3.407, "c": 6.788}, "sites": [["Y", "2g", 0, 0, 0.2477], ["Ru", "1c", 0.5, 0.5, 0], ["Ir", "1d", 0.5, 0.5, 0.5]], "relaxed_in": "r²SCAN", "starting_structure": "a calculated one from the Alexandria database"}, "ground_state": {"method": "r²SCAN", "program": "dft", "energy_above_hull_meV_per_atom": 52, "magnetic_order": "none"}, "notes_on_the_results": {"notes": ["The free electrons' plasma energy is 5.79 eV (5.7 across c and 5.9 along c). The mean ε₁ first rises through zero at 2.16 eV, but with an ε₂ of 9.6 that is too damped to count as a plasmon. The lowest zero that is sharp, or has little loss, is the plasmon at 11.53 eV.", "Up to 8 eV, the mean ε₂ of the transitions between bands has a local peak of 16 at 4.4 eV. It is already over 1 at 0.3 eV, the lowest energy that is looked at, so no onset is given. A clear window, in which it stays under 1 just above the plasmon, is looked for only where the plasmon lies under 5 eV.", "At 633 nm, depending on the polarisation, it reflects 49% across c and 56% along c, a contrast of 7 points.", "Between 0.5 and 5 eV, a small sphere of it in water absorbs with its most prominent peak at 2.64 eV, where its cross-section for each volume is 25 μm² per μm³ and ε is 0.49 + 9.2i for the polarisation that absorbs most. By 5 eV that cross-section has risen further, to 51. The sphere's plasmon needs ε₁ near −3.5 and a small ε₂.", "From 2.32 eV to 2.56 eV, ε₁ is negative for one polarisation and positive for another, and that is the widest of several such stretches. But to count as hyperbolic it has to be larger in size than ε₂ in both, and no such range is 0.05 eV wide. Within that stretch it comes nearest at 2.40 eV, where ε is −0.81 + 11i across c and 1.0 + 9.2i along c.", "The remaining notes are on the crystal's structure and ground state.", "Another structure of this formula, one from the Materials Project in space group Fm-3m, lies 21 meV per atom below the crystal."]}, "run_times": {"this_property": ["r²SCAN single point with independent-particle optics (4 atoms, 810 k-points, 405-point k-mesh for the optics, 72 bands, k·p interpolation between the k-points): 47 s on 4 vCPUs (Intel Xeon)."]}}